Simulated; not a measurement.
{"formula": "Sr2Ga3Si", "space_group": "Fmmm", "property": "relaxed structure and formation energy", "method": {"name": "r²SCAN", "program": "dft", "known_error": "On alloys and other crystals with few anions or none in our tests, it missed measured formation enthalpies by 0.05 eV per atom and volumes by 1.5% on average. Its competing phases and elements may have used any of our builds. Put on one zero, their energies agreed within 0.13 meV per atom in nine of ten, but about one magnetic run in fifty ended in another state."}, "notes": ["A learned potential took the relaxation's first steps, and DFT finished it. No distortion of lower symmetry was looked for, except any that an order of spins or orbitals brings, so the crystal may be unstable against one.", "The hull is built from a list of measured and predicted phases of these elements, in the same method. Most of those were relaxed by a learned potential and then loosely by DFT, which in a few left the potential's cell as it was.", "The states at the Fermi level are averaged over about 0.1 eV.", "A label such as Sr1 counts that element's sites, in the structure's order.", "The formation energy is relative to fcc Sr (ferromagnetic in r²SCAN, unlike the real metal; the moments lower that metal by about 8 meV per Sr atom), α-Ga and diamond Si.", "Our list of phases has no other structure of this formula, so none was compared."], "structure": {"cell": {"a": 8.498, "b": 9.508, "c": 14.72}, "sites": [["Sr", "8f", 0.25, 0.25, 0.25], ["Sr", "8h", 0, 0.2465, 0], ["Ga", "8i", 0, 0, 0.3326], ["Ga", "16n", 0.249, 0, 0.0839], ["Si", "8i", 0, 0, 0.1671]], "relaxed_in": "r²SCAN", "before_relaxation": {"source": "a calculated one from the Open Quantum Materials Database", "space_group": "Fmmm", "cell": {"a": 8.562, "b": 9.486, "c": 14.828}, "sites": [["Sr", "8f", 0.25, 0.25, 0.25], ["Sr", "8h", 0, 0.2462, 0], ["Ga", "8i", 0, 0, 0.3322], ["Ga", "16n", 0.2485, 0, 0.0841], ["Si", "8i", 0, 0, 0.167]]}}, "values": {"formation_energy_eV_per_atom": -0.607, "energy_above_hull_meV_per_atom": 0, "cohesive_energy_eV_per_atom": 3.4, "band_gap_eV": 0.0, "states_at_fermi_level_per_eV_per_atom": 0.24, "unenhanced_sommerfeld_coefficient_mJ_per_K2_per_mol_of_atoms": 0.56, "density_g_per_cm3": 4.61, "volume_Å3_per_atom": 24.78, "magnetic_order": "none", "dimensions_of_bonding": 3, "is_polar": false, "nearest_neighbours_Å": {"Ga–Si": 2.44, "Sr–Ga": 3.39}, "neighbours": {"Sr1": "8 Ga at 3.41 Å and 4 Si at 3.41 Å", "Sr2": "10 Ga (4 at 3.39 and 6 at 3.45 Å) and 2 Si at 3.40 Å", "Ga1": "1 Si at 2.44 Å, 2 Ga at 2.46 Å and 6 Sr (4 at 3.41 and 2 at 3.45 Å)", "Ga2": "1 Si at 2.44 Å, 2 Ga at 2.46 and 2.47 Å and 6 Sr (2 at 3.39, 2 at 3.41 and 2 at 3.45 Å)", "Si": "3 Ga at 2.44 Å and 6 Sr (2 at 3.40 and 4 at 3.41 Å)"}, "lowest_mixture_of_other_formulas": [{"formula": "Sr3Ga4Si2", "space_group": "C2/m", "share_of_atoms": 0.75, "formation_energy_eV_per_atom": -0.589, "structure_is_from": "Alexandria"}, {"formula": "SrGa2", "space_group": "P6/mmm", "share_of_atoms": 0.25, "formation_energy_eV_per_atom": -0.602, "structure_is_from": "the Materials Project"}], "energy_above_that_mixture_meV_per_atom": -15}, "notes_on_the_results": {"notes": ["The relaxed crystal is itself among the listed phases, one from OQMD.", "No moments survive from a start with parallel spins.", "Its electrons could fill whole bands, but these overlap the next by at least 1.48 eV."]}, "run_times": {"relaxation_and_ground_state": ["The learned potential PET-MAD, first guess at the structure, which DFT may not use (12 atoms): 16 s on 4 vCPUs (AMD EPYC).", "r²SCAN single point, 4 runs (12 atoms): from 11 s (128 k-points, light settings) to 27 s (288 k-points) on 4 vCPUs (AMD EPYC), summing to 70 s.", "r²SCAN relaxation (12 atoms, 147 k-points, 5 steps): 11 s on 16 vCPUs (AMD EPYC).", "r²SCAN single point with band energies (12 atoms, 144 k-points, bands at 137 k-points): 16 s on 16 vCPUs (AMD EPYC).", "Together these used 13 vCPU-minutes."]}}